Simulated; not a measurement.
{"formula": "Rb10Au4O3", "space_group": "I4/mmm", "property": "relaxed structure and formation energy", "method": {"name": "r²SCAN", "program": "our DFT code", "known_error": "On alloys and other crystals with few anions or none in our tests, it missed measured formation enthalpies by 0.05 eV per atom and volumes by 1.5% on average. Its competing phases and elements may have used any of our builds. Put on one zero, their energies agreed within 0.13 meV per atom in nine of ten, but about one magnetic run in fifty ended in another state."}, "notes": ["A learned potential took the relaxation's first steps, and DFT finished it. No distortion of lower symmetry was looked for, except any that an order of spins or orbitals brings, so the crystal may be unstable against one.", "The values with spin–orbit coupling rest on a further run, with no atom moved. All the others leave it out. In our tests on six compounds, our DFT code and VASP differed by 0.01 eV per atom on average in the coupling's effect on the formation energy.", "The hull is built from a list of measured and predicted phases of these elements, in the same method. Most of those were relaxed by a learned potential and then loosely by DFT, which in a few left the potential's cell as it was.", "In our tests the cohesive energies of 22 transition metals missed by 0.4 eV per atom on average, and a compound carries its elements' errors in proportion.", "A label such as Rb1 counts that element's sites, in the structure's order.", "The formation energy is relative to bcc Rb, fcc Au and O₂ molecules.", "Our list of phases has no other structure of this formula, so none was compared.", "In an intermetallic compound, boride, carbide or silicide of a transition metal, the gap in r²SCAN can be too wide as well as too narrow."], "caution": "Some of these results are doubtful; see the notes after them.", "structure": {"cell": {"a": 5.502, "c": 39.111}, "sites": [["Rb", "4c", 0, 0.5, 0], ["Rb", "4e", 0, 0, 0.0704], ["Rb", "4e", 0, 0, 0.2094], ["Rb", "8g", 0, 0.5, 0.1391], ["Au", "4e", 0, 0, 0.2997], ["Au", "4e", 0, 0, 0.4313], ["O", "2a", 0, 0, 0], ["O", "4e", 0, 0, 0.1418]], "relaxed_in": "r²SCAN", "before_relaxation": {"source": "a calculated one from the Alexandria database", "space_group": "I4/mmm", "cell": {"a": 5.607, "c": 39.998}, "sites": [["Rb", "4c", 0, 0.5, 0], ["Rb", "4e", 0, 0, 0.0703], ["Rb", "4e", 0, 0, 0.2088], ["Rb", "8g", 0, 0.5, 0.1396], ["Au", "4e", 0, 0, 0.2988], ["Au", "4e", 0, 0, 0.4311], ["O", "2a", 0, 0, 0], ["O", "4e", 0, 0, 0.1417]]}}, "values": {"formation_energy_eV_per_atom": -0.7, "energy_above_hull_meV_per_atom": 19, "cohesive_energy_eV_per_atom": 2.45, "band_gap_eV": 0.38, "gap_is_direct": false, "least_direct_gap_eV": 0.47, "density_g_per_cm3": 4.74, "volume_Å3_per_atom": 34.82, "magnetic_order": "none", "formation_energy_with_spin_orbit_eV_per_atom": -0.67, "band_gap_with_spin_orbit_eV": 0.33, "least_direct_gap_with_spin_orbit_eV": 0.42, "dimensions_of_bonding": 3, "is_polar": false, "nearest_neighbours_Å": {"Rb–O": 2.64, "Rb–Au": 3.53}, "neighbours": {"Rb1": "2 O at 2.75 Å (180° apart) and 4 Au at 3.85 Å", "Rb2 and Rb4": "2 O at 2.75 to 2.79 Å (176 to 180° apart), 8 Rb at 3.85 to 3.89 Å and 4 Au at 3.65 to 3.89 Å", "Rb3": "1 O at 2.64 Å, 5 Au (1 at 3.53 and 4 at 3.91 Å) and 4 Rb at 3.89 Å", "Au1": "9 Rb (1 at 3.53, 4 at 3.65 and 4 at 3.91 Å)", "Au2": "12 Rb (4 at 3.85 and 8 at 3.89 Å) [cuboctahedron]", "O1 and O2": "6 Rb at 2.64 to 2.79 Å [ORb₆ octahedron]"}, "lowest_mixture_of_other_formulas": [{"formula": "Rb3AuO", "space_group": "Pnma", "share_of_atoms": 0.882, "formation_energy_eV_per_atom": -0.772, "structure_is_by_analogy": true}, {"formula": "RbAu", "space_group": "Cmcm", "share_of_atoms": 0.118, "formation_energy_eV_per_atom": -0.326, "structure_is_from": "Alexandria"}], "energy_above_that_mixture_meV_per_atom": 19}, "notes_on_the_results": {"notes": ["With a gap as narrow as this crystal's, r²SCAN can put the wrong valley lowest, as it does in Ge.", "The Rb₃AuO in the mixture lies 20 meV per atom below a measured form, which is in space group Pm-3m (COD 1510260).", "The RbAu in the mixture lies 24 meV per atom below a measured form, which is in space group Pm-3m (COD 1517938).", "The relaxed crystal is itself among the listed phases, one from Alexandria.", "No moments survive from a start with parallel spins.", "The band gap is indirect, from the zone-boundary point k = (0, 0, 1) to the zone-boundary point k = (0.5, 0, 0.5). The least direct gap lies at the zone-boundary point k = (0.5, 0, 0.5). Here k is in the reciprocal axes of the conventional cell.", "Spin–orbit coupling changes the gap by at most a third, and on average narrows the direct gaps by under a third of the least one, so the bands are taken not to be inverted by it."]}, "run_times": {"relaxation_and_ground_state": ["The learned potential PET-MAD, first guess at the structure, which DFT may not use (17 atoms): 9 s on 4 vCPUs (AMD EPYC).", "Our DFT code, r²SCAN single point, 3 runs (17 atoms): from 12 s (25 k-points) to 29 s (25 k-points, spin-polarised) on 4 vCPUs (Intel Xeon), summing to 65 s.", "Our DFT code, r²SCAN single point (17 atoms, 200 k-points): 15 s on 16 vCPUs (Intel Xeon).", "Our DFT code, r²SCAN relaxation (17 atoms, 49 k-points, 5 steps): 16 s on 16 vCPUs (Intel Xeon).", "Our DFT code, r²SCAN single point with band energies (17 atoms, 49 k-points, bands at 34 k-points): 12 s on 16 vCPUs (Intel Xeon).", "Our DFT code, r²SCAN single point with band energies, 5 runs (17 atoms, 49 k-points): from 20 s to 24 s (both of those: bands at 6 k-points) on 4 vCPUs (Intel Xeon), summing to 1.9 min.", "Our DFT code, r²SCAN+SOC single point with band energies, 2 runs (17 atoms, 25 k-points): 18 s (bands at 10 k-points) and 27 s (with a search for the band edges over many further k-points) on 16 vCPUs (Intel Xeon).", "Together these used 36 vCPU-minutes."]}}